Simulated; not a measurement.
{"formula": "Y3RhPt2In3", "space_group": "P-62m", "property": "relaxed structure and formation energy", "method": {"name": "r²SCAN", "program": "dft", "known_error": "On alloys and other crystals with few anions or none in our tests, it missed measured formation enthalpies by 0.05 eV per atom and volumes by 1.5% on average. Its competing phases and elements may have used any of our builds. Put on one zero, their energies agreed within 0.13 meV per atom in nine of ten, but about one magnetic run in fifty ended in another state."}, "notes": ["A learned potential took the relaxation's first steps, and DFT finished it. No distortion of lower symmetry was looked for, except any that an order of spins or orbitals brings, so the crystal may be unstable against one.", "The values with spin–orbit coupling rest on a further run, with no atom moved. All the others leave it out.", "The hull is built from a list of measured and predicted phases of these elements, in the same method. Most of those were relaxed by a learned potential and then loosely by DFT, which in a few left the potential's cell as it was.", "In our tests the cohesive energies of 22 transition metals missed by 0.4 eV per atom on average, and a compound carries its elements' errors in proportion.", "The states at the Fermi level are averaged over about 0.1 eV.", "The formation energy is relative to hcp Y (ferromagnetic in r²SCAN, unlike the real metal; the moments lower that metal by about 40 meV per Y atom), fcc Rh, fcc Pt and tetragonal In.", "Our list of phases has no other structure of this formula, so none was compared."], "structure": {"cell": {"a": 7.611, "c": 3.856}, "sites": [["Y", "3f", 0.4072, 0, 0], ["Rh", "1a", 0, 0, 0], ["Pt", "2d", "1/3", "2/3", 0.5], ["In", "3g", 0.7459, 0, 0.5]], "relaxed_in": "r²SCAN", "before_relaxation": {"source": "a calculated one from the Open Quantum Materials Database", "space_group": "P-62m", "cell": {"a": 7.671, "c": 3.847}, "sites": [["Y", "3f", 0.4045, 0, 0], ["Rh", "1a", 0, 0, 0], ["Pt", "2d", "1/3", "2/3", 0.5], ["In", "3g", 0.7432, 0, 0.5]]}}, "values": {"formation_energy_eV_per_atom": -1.044, "energy_above_hull_meV_per_atom": 0, "cohesive_energy_eV_per_atom": 5.08, "band_gap_eV": 0.0, "states_at_fermi_level_per_eV_per_atom": 0.8, "unenhanced_sommerfeld_coefficient_mJ_per_K2_per_mol_of_atoms": 1.89, "density_g_per_cm3": 9.48, "volume_Å3_per_atom": 21.49, "magnetic_order": "none", "formation_energy_with_spin_orbit_eV_per_atom": -1.037, "band_gap_with_spin_orbit_eV": 0.0, "states_at_fermi_level_with_spin_orbit_per_eV_per_atom": 0.74, "dimensions_of_bonding": 3, "is_polar": false, "nearest_neighbours_Å": {"Rh–In": 2.73, "Pt–In": 2.89, "Y–Pt": 3.01}, "neighbours": {"Y": "4 Pt at 3.01 Å, 1 Rh at 3.10 Å and 6 In (2 at 3.22 and 4 at 3.33 Å)", "Rh": "6 In at 2.73 Å and 3 Y at 3.10 Å", "Pt": "3 In at 2.89 Å and 6 Y at 3.01 Å", "In": "2 Rh at 2.73 Å, 2 Pt at 2.89 Å, 6 Y (2 at 3.22 and 4 at 3.33 Å) and 2 In at 3.35 Å"}, "shortest_distances_of_other_pairs_Å": {"Y–Y": 3.86, "Rh–Rh": 3.86, "Pt–Pt": 3.86}, "lowest_mixture_of_other_formulas": [{"formula": "YPtIn", "space_group": "P-62m", "share_of_atoms": 0.667, "formation_energy_eV_per_atom": -1.126, "structure_is_from": "the Materials Project"}, {"formula": "YRhIn", "space_group": "Pnma", "share_of_atoms": 0.333, "formation_energy_eV_per_atom": -0.839, "structure_is_by_analogy": true}], "energy_above_that_mixture_meV_per_atom": -13}, "notes_on_the_results": {"notes": ["The relaxed crystal is itself among the listed phases, one from OQMD.", "No lower state came from starting with parallel spins."]}, "run_times": {"relaxation_and_ground_state": ["The learned potential PET-MAD, first guess at the structure, which DFT may not use (9 atoms): 14 s on 4 vCPUs (AMD EPYC).", "r²SCAN single point, 5 runs (9 atoms): from 10 s (225 k-points, light settings) to 20 s (637 k-points) on 4 vCPUs (AMD EPYC), summing to 79 s.", "r²SCAN relaxation (9 atoms, 250 k-points, 4 steps): 25 s on 4 vCPUs (AMD EPYC).", "r²SCAN relaxation (9 atoms, 637 k-points, 6 steps): 16 s on 16 vCPUs (AMD EPYC).", "r²SCAN single point with band energies (9 atoms, 250 k-points, bands at 128 k-points): 11 s on 16 vCPUs (AMD EPYC).", "r²SCAN single point with density of states (9 atoms, 128 k-points, 1,024-point k-mesh for the density of states): 26 s on 4 vCPUs (AMD EPYC).", "r²SCAN+SOC single point with density of states (9 atoms, 128 k-points, 1,024-point k-mesh for the density of states): 27 s on 16 vCPUs (AMD EPYC).", "Together these used 24 vCPU-minutes."]}}